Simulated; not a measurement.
{"subject": "A step of wet etching: the Si–N bond of Si(OH)₃–NH₂, attacked in water by OH⁻, with no further water molecules", "context": "The cluster is a free molecule that stands for one site of silicon nitride, with no lattice to hold it. The etchant is met in TMAH, KOH and ammonia baths. Clusters and etchants are crossed systematically, so this needn't be a workable etch, and one step's rate isn't a film's etch rate.", "cluster_smiles": "O[Si:1](O)(O)[NH2:2]", "etchant_smiles": "[OH-:3]", "numbered_atoms": "1 is the centre, 2 leaves it, and 3 or an atom like it attacks. Protons on N, O, S and halogens are free to move, so the names are of the starting forms.", "total_charge": -1, "method": {"search": "A learned potential (OrbMol-v2), with a correction for the solvent that we fitted to DFT, searched at random for the complexes, intermediates and saddles, with protons passing directly or by way of the other molecules. It kept only paths on which the named etchant breaks the named bond, though a water may bind the centre too, and which leave the cluster's other bonds whole. So an attack by another of the molecules, on another bond or on a capping group may be faster. Most of that search ran on a quicker network that we taught to copy the potential, which then refined the lowest. All structures are closed shells, so no path by way of radicals, or of the solid's own electrons and holes, was searched.", "structures_and_vibrations": "B3LYP-D4 in PySCF, in a C-PCM continuum of water with SMD's radii (but at least 2 Å for metals), then converged the lowest candidates, followed each saddle downhill to both its ends by relaxations in short steps, and gave the vibrations, by differences of its forces. Its basis is def2-SVP on H to F, and def2-TZVP on heavier atoms without the main groups' f functions, with diffuse functions on N, chalcogens and halogens. Every structure, vibration and energy here is from DFT or beyond. ", "energies": "Final energies are single points by PySCF, in the def2-TZVPD basis with density fitting, in SMD's continuum of water at 25 °C, with SMD18's radii for Br and I and at least 2 Å for each metal. Elements past Kr have def2's scalar-relativistic core potentials, and there is no other relativity, no spin–orbit coupling and no counterpoise correction. The second continuum is C-PCM, with 1.2 times the van der Waals radii (1.32 Å for H, and at least 2.4 Å for metals) and no surface tensions. The values in a vacuum are on the same structures. There most ions with two or more negative charges don't bind their last electrons, which only the basis holds in. CCSD(T) is a composite estimate of its basis limit in a vacuum, with ωB97M-V's solvation energy added: Hartree–Fock in quadruple zeta, MP2's correlation extrapolated from triple and quadruple zeta (both by PySCF), and Psi4's DLPNO-CCSD(T) less its local MP2 in triple zeta, with its normal cut-offs, but for a tight one on pairs and looser ones on triples. The bases are jun-cc-pV(n+d)Z for H, B to F and Al to Cl, cc-pwCVnZ for the d block, and aug-cc-pwCVnZ less its highest diffuse shell for the heavier p block, with core potentials from Cu on. The d block's outer cores and the heavier p block's d shells are correlated, and other cores are frozen. On 14 small reactions of ours, the local approximation was 0.014 eV (0.6% of their mean size) from canonical CCSD(T) on average, and at most 0.04 eV (3%), and bound every complex a little too weakly. ωB97M-V was repeated in def2-QZVPPD, as a check of the basis. Psi4 repeated ωB97M-V as a second code, with PCMSolver's IEF-PCM on the same spheres, in the median of five tilings. It began from PySCF's orbitals in a small basis, and took from PySCF SMD's surface tensions and any core potentials' integrals.", "charges_and_bond_orders": "Charges, Wiberg's bond orders (both in intrinsic atomic orbitals) and frontier levels are ωB97M-V's in SMD. Atoms are numbered by their lines in that point's own structure, and angles are in degrees.", "free_energies": "A free energy adds to each method's energy the zero-point and thermal terms of a rigid rotor and harmonic oscillator, with Grimme's free-rotor entropy for soft modes, at 1 mol/L. Each state is the lowest arrangement that was found for it, with no symmetry number or entropy of conformers, so values are for one bond. Changes of conformer and of hydrogen bonds, the moves of protons away from an intermediate's centre or within the reactants' and products' complexes, and a metal's uptake of water are all taken to be fast.", "barriers_and_rates": "The barrier is the largest rise in free energy along the path, from the separate reactants, their complex, or any intermediate that is reached before that rise's top. B3LYP-D4, with estimated thermal terms, judges which minima off the path are so reached. But where such a minimum seemed deep enough to raise the barrier, and its way in lay within about 30 kJ/mol of that top, ωB97M-V at 25 °C settles it for all methods. Every method's barrier is along the path that is lowest by ωB97M-V, which needn't be its own lowest. Rates are Eyring's, with no tunnelling or recrossing. The continuum is that of pure water at 25 °C at every temperature, which is a rough stand-in for a hot or concentrated bath, and its own entropy is counted in the energy. Bringing molecules together costs a gas's entropy here, so a barrier from the separate reactants probably grows too fast with temperature, by roughly 15 kJ/mol in 100 K, and these rates give no reliable activation energy."}, "known_errors": "These calculations missed their check against measurements, in every method. On 31 measured rates of molecules in water, ωB97M-V's barriers are 13 kJ/mol (17%) off on average, which is over a hundredfold in rate. It orders 49 of 53 clearly different pairs of molecules' rates rightly, but its differences are about as far off as the measured ones are large. Against 19 etch rates of Si, Ge and their compounds, each taken as one site's barrier, it's 27 kJ/mol (30%) off, and orders only 16 of 21 clear pairs rightly, so it doesn't predict selectivities. Its 22 activation energies are 30 kJ/mol (51%) too low on average. No molecule tested an oxidation, fluoride's attack on Si, or any bond of Si or Ge but Si–O, and nothing tested HfO₂, ZrO₂, a low-k film or any III–V compound but AlN. For Si–N bonds, ωB97M-V's barriers are 38 kJ/mol (40%) too low on average against six etch rates of silicon nitride, and they wrongly make it faster than silica in dilute HF. The continuum alone hydrates a small ion too weakly, so with few waters the separate reactants lie too high, by tens of kJ/mol where there are none, and the levels above them are too low. The barrier can still be much higher, with so little water to carry a proton or hydrate the group that leaves. Water's own path also runs in such a bath, so a barrier above water's doesn't mean that this etchant slows the step. In our own tests, three new searches in place of the one, with an earlier and less thorough way of following them up, moved 102 barriers by 4 kJ/mol (6%) on average, 13 of them by over 10, and by at most 26. Converging and vibrating the structures again in a triple-zeta basis on every atom moved 21 smaller cases' barriers by 1.2 kJ/mol (1.4%) on average, and by at most 4. The forces leave out the grid's response. Adding it, on a finer grid, moved 34 structures' free energies by 0.3 kJ/mol on average (0.4% of a typical barrier), and by at most 3.", "separate_reactants": {"about": "The zero of every level is the cluster alone at 1 mol/L, and the etchant together with its waters at 1 mol/L, each in the continuum.", "cluster": {"centre": "Si2", "centre's_charge": 1.91, "centre's_neighbours": [{"atoms": "Si2–N1", "group": "NH₂, which leaves", "length_ang": 1.694, "bond_order": 0.83, "charge": -1.07, "hydrogen_bonds_accepted": 0}, {"atoms": "Si2–O3", "group": "OH", "length_ang": 1.649, "bond_order": 0.73, "charge": -0.92, "hydrogen_bonds_accepted": 0, "angle_from_the_leaving_atom": 118}, {"atoms": "Si2–O4", "group": "OH", "length_ang": 1.646, "bond_order": 0.74, "charge": -0.92, "hydrogen_bonds_accepted": 0, "angle_from_the_leaving_atom": 104}, {"atoms": "Si2–O5", "group": "OH", "length_ang": 1.644, "bond_order": 0.73, "charge": -0.92, "hydrogen_bonds_accepted": 0, "angle_from_the_leaving_atom": 111}], "highest_filled_eV": -10.012, "lowest_empty_eV": 0.642}, "etchant_with_its_waters": {"molecules": "OH⁻", "highest_filled_eV": -9.125}}, "mechanism": "associative: the centre takes a new group, and the bond breaks afterwards", "lowest_path_found": [{"point": "the reactants' complex", "molecules": "SiH₄NO₃⁻ + H₂O", "free_energy_at_25_C_kJ_per_mol": {"ωB97M-V": -44.3, "PBE0-D3(BJ)": -47.9, "r²SCAN-D4": -51.1, "LC-ωPBE-D3(BJ)": -42.0, "CCSD(T)": -46.1, "ωB97M-V in C-PCM": -63.0}, "energy_without_thermal_terms_by_ωB97M-V_kJ_per_mol": -76.7, "centre": "Si2", "centre's_charge": 1.83, "centre's_neighbours": [{"atoms": "Si2–N5", "group": "NH₂, which leaves", "length_ang": 1.725, "bond_order": 0.76, "charge": -1.08, "hydrogen_bonds_accepted": 0}, {"atoms": "Si2–O1", "group": "OH", "length_ang": 1.679, "bond_order": 0.66, "charge": -0.95, "hydrogen_bonds_accepted": 0, "angle_from_the_leaving_atom": 107}, {"atoms": "Si2–O3", "group": "O", "length_ang": 1.582, "bond_order": 1.02, "charge": -1.17, "hydrogen_bonds_accepted": 1, "angle_from_the_leaving_atom": 113}, {"atoms": "Si2–O4", "group": "OH", "length_ang": 1.679, "bond_order": 0.67, "charge": -0.95, "hydrogen_bonds_accepted": 0, "angle_from_the_leaving_atom": 106}], "imaginary_modes_counted_as_real_per_cm": ["13i"]}, {"point": "saddle 1", "what": "Between the two ends of its descents, Si2–O6 forms.", "unstable_mode_per_cm": "178i", "that_mode_mostly_changes": ["Si2–O6"], "free_energy_at_25_C_kJ_per_mol": {"ωB97M-V": 40.9, "PBE0-D3(BJ)": 40.8, "r²SCAN-D4": 32.6, "LC-ωPBE-D3(BJ)": 46.0, "CCSD(T)": 44.7, "ωB97M-V in C-PCM": 37.3}, "energy_without_thermal_terms_by_ωB97M-V_kJ_per_mol": -6.8, "centre": "Si2", "centre's_charge": 1.82, "centre's_neighbours": [{"atoms": "Si2–N5", "group": "NH₃, which leaves", "length_ang": 1.898, "bond_order": 0.45, "charge": -0.78, "hydrogen_bonds_accepted": 0}, {"atoms": "Si2–O1", "group": "OH", "length_ang": 1.665, "bond_order": 0.69, "charge": -0.96, "hydrogen_bonds_accepted": 0, "angle_from_the_leaving_atom": 94}, {"atoms": "Si2–O3", "group": "O", "length_ang": 1.566, "bond_order": 1.12, "charge": -1.22, "hydrogen_bonds_accepted": 0, "angle_from_the_leaving_atom": 104}, {"atoms": "Si2–O4", "group": "OH", "length_ang": 1.665, "bond_order": 0.69, "charge": -0.96, "hydrogen_bonds_accepted": 0, "angle_from_the_leaving_atom": 94}, {"atoms": "Si2–O6", "group": "OH", "length_ang": 2.517, "bond_order": 0.16, "charge": -1.12, "hydrogen_bonds_accepted": 0, "angle_from_the_leaving_atom": 159}]}, {"point": "intermediate 1", "what": "an adduct", "molecules": "SiH₆NO₄⁻", "free_energy_at_25_C_kJ_per_mol": {"ωB97M-V": -19.0, "PBE0-D3(BJ)": -15.9, "r²SCAN-D4": -23.9, "LC-ωPBE-D3(BJ)": -13.9, "CCSD(T)": -18.0, "ωB97M-V in C-PCM": -24.1}, "energy_without_thermal_terms_by_ωB97M-V_kJ_per_mol": -70.3, "centre": "Si2", "centre's_charge": 1.8, "centre's_neighbours": [{"atoms": "Si2–N5", "group": "NH₃, which leaves", "length_ang": 2.113, "bond_order": 0.31, "charge": -0.77, "hydrogen_bonds_accepted": 0}, {"atoms": "Si2–O1", "group": "OH", "length_ang": 1.78, "bond_order": 0.56, "charge": -0.98, "hydrogen_bonds_accepted": 0, "angle_from_the_leaving_atom": 170}, {"atoms": "Si2–O3", "group": "O", "length_ang": 1.596, "bond_order": 1.02, "charge": -1.28, "hydrogen_bonds_accepted": 0, "angle_from_the_leaving_atom": 90}, {"atoms": "Si2–O4", "group": "OH", "length_ang": 1.708, "bond_order": 0.63, "charge": -0.96, "hydrogen_bonds_accepted": 0, "angle_from_the_leaving_atom": 82}, {"atoms": "Si2–O6", "group": "OH", "length_ang": 1.708, "bond_order": 0.63, "charge": -0.96, "hydrogen_bonds_accepted": 0, "angle_from_the_leaving_atom": 82}]}, {"point": "saddle 2", "what": "Between the two ends of its descents, Si2–N5 breaks.", "unstable_mode_per_cm": "177i", "that_mode_mostly_changes": ["Si2–N5"], "free_energy_at_25_C_kJ_per_mol": {"ωB97M-V": -21.5, "PBE0-D3(BJ)": -16.7, "r²SCAN-D4": -25.0, "LC-ωPBE-D3(BJ)": -13.5, "CCSD(T)": -19.8, "ωB97M-V in C-PCM": -29.8}, "energy_without_thermal_terms_by_ωB97M-V_kJ_per_mol": -66.2, "note": "By ωB97M-V, with the thermal terms, it lies under a neighbouring minimum, and so is no barrier from that side.", "centre": "Si2", "centre's_charge": 1.81, "centre's_neighbours": [{"atoms": "Si2–N5", "group": "NH₃, which leaves", "length_ang": 2.398, "bond_order": 0.2, "charge": -0.8, "hydrogen_bonds_accepted": 0}, {"atoms": "Si2–O1", "group": "OH", "length_ang": 1.743, "bond_order": 0.59, "charge": -0.97, "hydrogen_bonds_accepted": 0, "angle_from_the_leaving_atom": 169}, {"atoms": "Si2–O3", "group": "OH", "length_ang": 1.695, "bond_order": 0.65, "charge": -0.95, "hydrogen_bonds_accepted": 0, "angle_from_the_leaving_atom": 78}, {"atoms": "Si2–O4", "group": "OH", "length_ang": 1.695, "bond_order": 0.65, "charge": -0.95, "hydrogen_bonds_accepted": 0, "angle_from_the_leaving_atom": 78}, {"atoms": "Si2–O6", "group": "O", "length_ang": 1.584, "bond_order": 1.05, "charge": -1.26, "hydrogen_bonds_accepted": 0, "angle_from_the_leaving_atom": 86}]}, {"point": "the products' complex", "molecules": "SiH₃O₄⁻ + NH₃", "free_energy_at_25_C_kJ_per_mol": {"ωB97M-V": -81.8, "PBE0-D3(BJ)": -83.6, "r²SCAN-D4": -90.2, "LC-ωPBE-D3(BJ)": -77.5, "CCSD(T)": -83.8, "ωB97M-V in C-PCM": -94.2}, "energy_without_thermal_terms_by_ωB97M-V_kJ_per_mol": -118.9, "centre": "Si2", "centre's_charge": 1.85, "centre's_neighbours": [{"atoms": "Si2–N5", "group": "NH₃, which leaves", "length_ang": 3.753, "bond_order": 0, "charge": -0.83, "hydrogen_bonds_accepted": 1}, {"atoms": "Si2–O1", "group": "OH", "length_ang": 1.685, "bond_order": 0.65, "charge": -0.95, "hydrogen_bonds_accepted": 0}, {"atoms": "Si2–O3", "group": "OH", "length_ang": 1.678, "bond_order": 0.65, "charge": -0.95, "hydrogen_bonds_accepted": 0}, {"atoms": "Si2–O4", "group": "O", "length_ang": 1.573, "bond_order": 1.09, "charge": -1.25, "hydrogen_bonds_accepted": 0}, {"atoms": "Si2–O6", "group": "OH", "length_ang": 1.654, "bond_order": 0.7, "charge": -0.99, "hydrogen_bonds_accepted": 0}], "imaginary_modes_counted_as_real_per_cm": ["15i"]}], "barrier": {"at_25_C_kJ_per_mol": {"ωB97M-V": 85.1, "PBE0-D3(BJ)": 88.7, "r²SCAN-D4": 83.6, "LC-ωPBE-D3(BJ)": 87.9, "CCSD(T)": 90.9, "ωB97M-V in C-PCM": 100.3}, "range_over_the_methods_kJ_per_mol": 16.7, "that_range_as_percent_of_ωB97M-V's_barrier": 20, "by_ωB97M-V_it_runs": "from the reactants' complex to saddle 1", "its_parts_by_ωB97M-V_kJ_per_mol": {"energy_in_a_vacuum": 165.1, "the_continuum": -95.2, "zero_point_energy": 8.5, "thermal_enthalpy": -4.8, "minus_T_times_entropy": 11.5}, "the_same_rise_by_the_structures'_B3LYP-D4_kJ_per_mol": 88.9, "the_same_rise_in_repeats_kJ_per_mol": {"ωB97M-V/def2-QZVPPD": 87.2, "ωB97M-V by Psi4": 84.6}}, "rates": [{"celsius": 25, "barrier_by_ωB97M-V_kJ_per_mol": 85.1, "log10_of_the_rate_per_second_with_1_mol_per_L_of_etchant": {"ωB97M-V": -2.1, "PBE0-D3(BJ)": -2.7, "r²SCAN-D4": -1.9, "LC-ωPBE-D3(BJ)": -2.6, "CCSD(T)": -3.1, "ωB97M-V in C-PCM": -4.8}, "log10_of_the_dilute_rate_constant_from_the_separate_reactants_by_ωB97M-V_L_per_mol_s": 5.6}, {"celsius": 80, "barrier_by_ωB97M-V_kJ_per_mol": 86.8, "log10_of_the_rate_per_second_with_1_mol_per_L_of_etchant": {"ωB97M-V": 0.0, "PBE0-D3(BJ)": -0.5, "r²SCAN-D4": 0.3, "LC-ωPBE-D3(BJ)": -0.4, "CCSD(T)": -0.8, "ωB97M-V in C-PCM": -2.2}}], "net_reaction": {"about": "That bond's reaction with the neutral reagent, between separate molecules in the continuum with no explicit water, each at 1 mol/L but for water, which is pure. Against eight measured equilibria, ωB97M-V's net reactions are 28 kJ/mol (109%) too favourable for the four in which HF replaces a borate's OH, and 6 (47%) off on average for the rest.", "smiles": "N[Si](O)(O)O + O >> N + O[Si](O)(O)O", "free_energy_at_25_C_kJ_per_mol": {"ωB97M-V": -44.4, "PBE0-D3(BJ)": -42.2, "r²SCAN-D4": -47.3, "LC-ωPBE-D3(BJ)": -41.1, "CCSD(T)": -44.9, "ωB97M-V in C-PCM": -50.0}, "energy_without_thermal_terms_by_ωB97M-V_kJ_per_mol": -36.4}, "other_saddles_or_held_points": {"about": "These are the structures' own B3LYP-D4 energies, with no thermal terms, above the reactants' complex. None is on the paths above.", "list": [{"between": ["the reactants' complex", "an adduct"], "is_a_saddle": true, "energy_kJ_per_mol": 60.7, "changing_bonds_ang": ["Si–O 2.45"]}, {"between": ["intermediate 1", "an adduct"], "is_a_saddle": true, "energy_kJ_per_mol": 106.1, "changing_bonds_ang": ["N–H 1.29", "O–H 1.24"]}, {"between": ["the products' complex", "an adduct"], "is_a_saddle": true, "energy_kJ_per_mol": 107.3, "changing_bonds_ang": ["Si–N 2.04", "N–H 1.30", "O–H 1.23"]}]}, "starts_in_the_search": 14783, "series": ["Si–NH₂, with NH₂ or OH on the centre, in which what changes is the number of OH groups on the centre", "Si(OH)₃ bound to N, in which what changes is the group that leaves", "M(OH)₃–NH₂, in which what changes is the element M", "Si(OH)₃–NH₂ with each etchant"], "structures_ang": {"the separate cluster": ["N -0.417 1.092 0.897", "Si 0.075 -0.104 -0.197", "O 1.586 -0.743 -0.027", "O -1.065 -1.280 -0.042", "O 0.206 0.508 -1.717", "H -0.840 0.843 1.788", "H 0.068 1.985 0.951", "H 1.810 -1.150 0.822", "H -0.874 -2.156 -0.409", "H -0.549 1.004 -2.066"], "the reactants' complex": ["O 0.264 -0.980 2.019", "Si -0.352 -0.183 0.675", "O -0.551 -1.111 -0.591", "O -1.777 0.449 1.301", "N 0.680 1.161 0.358", "O 0.864 -0.687 -2.742", "H -0.213 -1.780 2.284", "H 0.312 -0.829 -1.901", "H -2.341 0.901 0.656", "H 0.876 1.821 1.109", "H 1.526 1.001 -0.187", "H 0.712 0.238 -2.982"], "saddle 1": ["O -0.005 -1.245 0.892", "Si 0.137 0.233 0.138", "O 0.929 1.401 0.814", "O 0.016 0.140 -1.520", "N -1.685 0.702 0.390", "O 2.145 -1.087 -0.609", "H 0.840 -1.689 0.656", "H -1.901 1.611 -0.035", "H 0.864 -0.293 -1.769", "H -1.921 0.785 1.385", "H -2.339 0.022 -0.015", "H 2.919 -0.580 -0.327"], "intermediate 1": ["O -1.932 0.548 0.798", "Si -0.383 -0.104 0.212", "O -0.517 -1.627 0.670", "O 0.523 1.040 1.099", "N 1.519 -0.518 -0.609", "O -0.698 0.391 -1.392", "H -2.409 -0.149 1.269", "H 1.447 -1.270 -1.297", "H -0.064 1.555 1.671", "H 1.967 0.277 -1.072", "H 2.157 -0.844 0.120", "H -1.611 0.702 -1.469"], "saddle 2": ["O 1.758 1.098 0.921", "Si 0.530 0.244 0.026", "O -0.696 1.385 0.288", "O 0.398 -1.050 1.111", "N -1.391 -0.907 -0.829", "O 1.161 0.042 -1.413", "H 2.526 1.280 0.363", "H -0.335 2.178 0.710", "H 1.089 -0.997 1.788", "H -1.115 -1.836 -1.152", "H -2.168 -1.032 -0.175", "H -1.755 -0.405 -1.640"], "the products' complex": ["O 1.581 -1.175 0.164", "Si 1.445 0.453 -0.248", "O 0.993 1.132 1.219", "O 2.739 1.044 -0.918", "N -2.218 -0.343 -0.051", "O 0.088 0.634 -1.177", "H 2.061 -1.716 -0.479", "H -2.021 -1.172 0.515", "H 1.679 1.140 1.901", "H -2.647 0.342 0.577", "H -2.938 -0.614 -0.724", "H -0.762 0.274 -0.778"]}, "run_times": ["search by a learned potential (OrbMol-v2) plus a model of solvation (12 atoms): 826 s on 16 vCPUs (AMD EPYC).", "convergence of saddles, with the descents to their ends, by B3LYP-D4 in C-PCM water, in PySCF, 5 runs (12 atoms): 188 to 302 s each on 4 vCPUs (AMD EPYC, Intel Xeon).", "relaxation of the lowest candidates by B3LYP-D4 in C-PCM water, in PySCF, 8 runs (2 to 12 atoms): 13 to 170 s each on 4 vCPUs (AMD EPYC, Intel Xeon).", "vibrations by B3LYP-D4 in C-PCM water, in PySCF, 10 runs (2 to 12 atoms): 4 to 378 s each on 4 vCPUs (AMD EPYC).", "def2-TZVPD single points in PySCF, in four functionals in SMD water, and in ωB97M-V also in C-PCM and a vacuum, 12 runs (2 to 12 atoms): 11 to 201 s each on 4 vCPUs (AMD EPYC, Intel Xeon).", "search by a learned potential (OrbMol-v2) plus a model of solvation, 5 runs (2 to 10 atoms): 10 to 237 s each on 4 vCPUs (AMD EPYC).", "ωB97M-V/def2-QZVPPD single point in SMD water, in PySCF, 7 runs (2 to 12 atoms): 6 to 131 s each on 4 vCPUs (AMD EPYC, Intel Xeon)."]}